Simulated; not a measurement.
{"formula": "C18H24N6O6S2", "space_group": "P-1", "property": "electric field gradients and quadrupole couplings", "method": {"name": "r²SCAN+rVV10", "program": "dft", "known_error": "In our tests on 74 crystals, 83 quadrupole couplings of various elements lay typically 10% from the measured ones, and within 25% four times in five, though small ones can be far off."}, "notes": ["The gradients are for atoms at rest. Vzz is the tensor's principal value of largest size. A coupling is the size of eQVzz/h, for the isotope's tabulated quadrupole moment Q (Stone, IAEA, INDC(NDS)-0833, 2021). A site's number counts its element's sites in the structure's order.", "Our tests had no ²H, and no ¹⁴N in a molecule. Where water or a CH₃, NH₃ or NH₄ group turns, a measured coupling is an average, and can be far smaller.", "The remaining notes are on the crystal's structure and ground state.", "In a crystal of molecules, the gap in r²SCAN+rVV10 was typically 35 to 45% narrower than by G₀W₀ in our tests."], "values": {"sites": {"C1": {"Vzz_1e21_V_per_m2": 2.84, "asymmetry": 0.05}, "C2": {"Vzz_1e21_V_per_m2": 2.99, "asymmetry": 0.14}, "C3": {"Vzz_1e21_V_per_m2": 3.05, "asymmetry": 0.12}, "C4": {"Vzz_1e21_V_per_m2": 3.04, "asymmetry": 0.13}, "C5": {"Vzz_1e21_V_per_m2": 3.05, "asymmetry": 0.2}, "C6": {"Vzz_1e21_V_per_m2": 2.96, "asymmetry": 0.08}, "C7": {"Vzz_1e21_V_per_m2": 2.95, "asymmetry": 0.34}, "C8": {"Vzz_1e21_V_per_m2": 2.89, "asymmetry": 0.08}, "C9": {"Vzz_1e21_V_per_m2": -2.17, "asymmetry": 0.47}, "H1": {"Vzz_1e21_V_per_m2": 3.23, "asymmetry": 0.2, "isotope": "2H", "quadrupole_coupling_size_MHz": 0.224, "highest_NQR_line_MHz": 0.179}, "H2": {"Vzz_1e21_V_per_m2": 2.93, "asymmetry": 0.05, "isotope": "2H", "quadrupole_coupling_size_MHz": 0.202, "highest_NQR_line_MHz": 0.154}, "H3": {"Vzz_1e21_V_per_m2": 3.25, "asymmetry": 0.19, "isotope": "2H", "quadrupole_coupling_size_MHz": 0.225, "highest_NQR_line_MHz": 0.179}, "H4": {"Vzz_1e21_V_per_m2": 2.81, "asymmetry": 0.06, "isotope": "2H", "quadrupole_coupling_size_MHz": 0.194, "highest_NQR_line_MHz": 0.149}, "H5": {"Vzz_1e21_V_per_m2": 2.83, "asymmetry": 0.07, "isotope": "2H", "quadrupole_coupling_size_MHz": 0.195, "highest_NQR_line_MHz": 0.15}, "H6": {"Vzz_1e21_V_per_m2": 2.86, "asymmetry": 0.06, "isotope": "2H", "quadrupole_coupling_size_MHz": 0.198, "highest_NQR_line_MHz": 0.151}, "H7": {"Vzz_1e21_V_per_m2": 3.12, "asymmetry": 0.21, "isotope": "2H", "quadrupole_coupling_size_MHz": 0.216, "highest_NQR_line_MHz": 0.173}, "H8": {"Vzz_1e21_V_per_m2": 3.3, "asymmetry": 0.19, "isotope": "2H", "quadrupole_coupling_size_MHz": 0.228, "highest_NQR_line_MHz": 0.182}, "H9": {"Vzz_1e21_V_per_m2": 3.11, "asymmetry": 0.22, "isotope": "2H", "quadrupole_coupling_size_MHz": 0.215, "highest_NQR_line_MHz": 0.173}, "H10": {"Vzz_1e21_V_per_m2": 3.6, "asymmetry": 0.18, "isotope": "2H", "quadrupole_coupling_size_MHz": 0.248, "highest_NQR_line_MHz": 0.197}, "H11": {"Vzz_1e21_V_per_m2": 2.86, "asymmetry": 0.06, "isotope": "2H", "quadrupole_coupling_size_MHz": 0.198, "highest_NQR_line_MHz": 0.151}, "H12": {"Vzz_1e21_V_per_m2": 2.86, "asymmetry": 0.06, "isotope": "2H", "quadrupole_coupling_size_MHz": 0.198, "highest_NQR_line_MHz": 0.151}, "O1": {"Vzz_1e21_V_per_m2": 12.4, "asymmetry": 0.03, "isotope": "17O", "quadrupole_coupling_size_MHz": 7.68, "highest_NQR_line_MHz": 2.3}, "O2": {"Vzz_1e21_V_per_m2": 12.5, "asymmetry": 0.05, "isotope": "17O", "quadrupole_coupling_size_MHz": 7.75, "highest_NQR_line_MHz": 2.32}, "O3": {"Vzz_1e21_V_per_m2": 12.1, "asymmetry": 0.05, "isotope": "17O", "quadrupole_coupling_size_MHz": 7.48, "highest_NQR_line_MHz": 2.24}, "N1": {"Vzz_1e21_V_per_m2": -7.53, "asymmetry": 0.44, "Vzz_axis": "at 84° to the line to its nearest atom, an H", "isotope": "14N", "quadrupole_coupling_size_MHz": 3.72, "highest_NQR_line_MHz": 3.21}, "N2": {"Vzz_1e21_V_per_m2": -8.3, "asymmetry": 0.34, "Vzz_axis": "at 82° to the line to its nearest atom, an H", "isotope": "14N", "quadrupole_coupling_size_MHz": 4.1, "highest_NQR_line_MHz": 3.43}, "N3": {"Vzz_1e21_V_per_m2": -7.63, "asymmetry": 0.42, "Vzz_axis": "at 87° to the line to its nearest atom, an H", "isotope": "14N", "quadrupole_coupling_size_MHz": 3.77, "highest_NQR_line_MHz": 3.22}, "S": {"Vzz_1e21_V_per_m2": -1.49, "asymmetry": 0.45, "isotope": "33S", "quadrupole_coupling_size_MHz": 2.51, "highest_NQR_line_MHz": 1.29}}}, "structure": {"cell": {"a": 6.075, "b": 7.158, "c": 12.88, "alpha": 75.59, "beta": 83.11, "gamma": 84.45}, "sites": [["C", "2i", 0.017, 0.2132, 0.1043], ["C", "2i", 0.0227, 0.9728, 0.6088], ["C", "2i", 0.1794, 0.9527, 0.4307], ["C", "2i", 0.2021, 0.9255, 0.5399], ["C", "2i", 0.2711, 0.4391, 0.4315], ["C", "2i", 0.3251, 0.3832, 0.6239], ["C", "2i", 0.3432, 0.5115, 0.3252], ["C", "2i", 0.397, 0.455, 0.514], ["C", "2i", 0.4537, 0.3991, 0.7016], ["H", "2i", 0.0156, 0.9283, 0.106], ["H", "2i", 0.0409, 0.9521, 0.6937], ["H", "2i", 0.0656, 0.4875, 0.1079], ["H", "2i", 0.1171, 0.3672, 0.4533], ["H", "2i", 0.1688, 0.3151, 0.6459], ["H", "2i", 0.2471, 0.4993, 0.2619], ["H", "2i", 0.2754, 0.0068, 0.1092], ["H", "2i", 0.2799, 0.6247, 0.8939], ["H", "2i", 0.2963, 0.8741, 0.8751], ["H", "2i", 0.2997, 0.3564, 0.0654], ["H", "2i", 0.3186, 0.9167, 0.3764], ["H", "2i", 0.3592, 0.8677, 0.5712], ["O", "2i", 0.126, 0.3112, 0.8504], ["O", "2i", 0.4507, 0.0852, 0.8534], ["O", "2i", 0.4729, 0.3887, 0.9039], ["N", "2i", 0.1116, 0.0404, 0.0986], ["N", "2i", 0.1427, 0.358, 0.1014], ["N", "2i", 0.2031, 0.7593, 0.8841], ["S", "2i", 0.3695, 0.2893, 0.8378]], "relaxed_in": "r²SCAN+rVV10", "starting_structure": "a measured one from the Crystallography Open Database"}, "ground_state": {"method": "r²SCAN+rVV10", "program": "dft", "energy_above_hull_meV_per_atom": 139, "magnetic_order": "none"}, "notes_on_the_results": {"notes": ["By Löwdin's projections, N1's p orbital along the axis of Vzz holds 1.67 electrons, and the two across it 1.29 each on average; N2's p orbital along the axis of Vzz holds 1.69 electrons, and the two across it 1.28 each on average; N3's p orbital along the axis of Vzz holds 1.67 electrons, and the two across it 1.29 each on average. These counts move charge from anions to cations, so they compare only between sites with like neighbours, and to about 0.03 electron. In our tests such counts followed large changes of a gradient, but not always those of about 10%."]}, "run_times": {"this_property": ["r²SCAN+rVV10 single point with electric field gradients (56 atoms, 90 k-points): 17 s on 16 vCPUs (AMD EPYC).", "r²SCAN+rVV10 single point (56 atoms, 90 k-points): 36 s on 16 vCPUs (AMD EPYC).", "Together these used 14 vCPU-minutes."]}}